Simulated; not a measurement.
{"formula": "KYMgS3", "space_group": "P2_1/m", "property": "band gap", "method": {"name": "HSE06, without phonons or spin–orbit coupling, but for the values that name the coupling", "program": "dft", "known_error": "In our tests on 150 semiconductors to which it gave 1 to 4 eV, HSE06 missed the measured gap by 0.3 eV on average, and was up to about 1 eV too narrow in ionic ones."}, "notes": ["Coordinates of k are in the reciprocal axes of the conventional cell."], "values": {"band_gap_eV": 3.75, "gap_type": "direct", "valence_top_at": "Γ", "conduction_bottom_at": "Γ", "least_direct_gap_eV": 3.75, "band_gap_with_spin_orbit_eV": 3.75}, "structure": {"cell": {"a": 8.57, "b": 4.077, "c": 9.47, "beta": 105.55}, "sites": [["K", "2e", 0.2027, 0.25, 0.2235], ["Y", "2e", 0.6667, 0.25, 0.1354], ["Mg", "2e", 0.0864, 0.25, 0.6093], ["S", "2e", 0.1156, 0.25, 0.8652], ["S", "2e", 0.5397, 0.25, 0.8445], ["S", "2e", 0.7999, 0.25, 0.4604]], "relaxed_in": "r²SCAN+rVV10", "starting_structure": "a calculated one from the Open Quantum Materials Database"}, "ground_state": {"method": "r²SCAN+rVV10", "program": "dft", "energy_above_hull_meV_per_atom": 110, "band_gap_eV": 3.12, "magnetic_order": "none"}, "notes_on_the_results": {"notes": ["The valence bands are as high at the zone-boundary point k = (0, 0, 0.5), to within 0.01 eV.", "Spin–orbit coupling doesn't change the gap in r²SCAN on this structure, and so is taken not to change HSE06's."]}, "run_times": {"this_property": ["HSE06 single point with band energies (12 atoms, 18 k-points, bands at 7 k-points): 15 s on 16 vCPUs (Intel Xeon).", "r²SCAN single point, 2 runs (12 atoms): 7 s (36 k-points) and 15 s (120 k-points) on 4 vCPUs (Intel Xeon).", "r²SCAN single point with band energies (12 atoms, 36 k-points, bands at 85 k-points): 6 s on 16 vCPUs (Intel Xeon).", "r²SCAN single point with band energies (12 atoms, 36 k-points, bands at 23 k-points): 12 s on 4 vCPUs (Intel Xeon).", "r²SCAN+SOC single point with band energies (12 atoms, 36 k-points, with a search for the band edges over many further k-points): 29 s on 16 vCPUs (Intel Xeon).", "Together these used 16 vCPU-minutes.", "Of these, the runs added for a study of the band edges with spin–orbit coupling (methods run: r²SCAN, r²SCAN+SOC) used 12 vCPU-minutes.", "A calculation may also rest on runs that weren't added for it."]}}